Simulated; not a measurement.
{"formula": "Sc3MgCo2", "space_group": "P4/mmm", "property": "magnetic ground state among collinear orders", "method": {"name": "r²SCAN", "program": "dft", "known_error": "On metals of V to Ni other than oxides and halides in our tests, it told rightly whether a magnet has a net moment or is an antiferromagnet in 82 of 96, made strong magnets' net moments 14% too large on average, and gave moments to 13 of 22 that have no magnetic order. Its competing phases and elements may have used one too. Put on one zero, their energies agreed within 0.13 meV per atom in nine of ten, but about one magnetic run in fifty ended in another state."}, "notes": ["The moments are spins alone, and a site's is that within a sphere whose radius is about 0.4 of its atom's shortest bond.", "A label such as Sc1 counts that element's sites, in the structure's order.", "The polarisation is averaged over about 0.1 eV.", "Moments that are too large can reverse the polarisation's sign, as they do in iron.", "In our tests r²SCAN made most magnetic metals' net moments too large, a few by over half. A weak moment can be several times too large, and even a large one may not be real."], "caution": "Some of these results are doubtful; see the notes after them.", "values": {"magnetic_order": "ferromagnetic", "kind_of_order_is_decided_in_this_method": true, "net_moment_μB_per_formula_unit": 1.08, "magnetisation_T": 0.11, "site_moments_μB": {"Sc1": -0.32, "Sc2": -0.21, "Mg": 0.05, "Co": 1.32}, "spin_polarisation_at_fermi_level_percent": 86, "list_of_orders": [{"order": "parallel spins", "energy_meV_per_magnetic_atom": 0}, {"order": "spins opposed in none of the Co–Co pairs at 3.18 Å, none at 3.25 Å and all at 7.66 Å", "energy_meV_per_magnetic_atom": 15.6}, {"order": "spins opposed in none of the Co–Co pairs at 3.18 Å, all at 3.25 Å and none at 7.66 Å", "energy_meV_per_magnetic_atom": 60}, {"order": "spins opposed in none of the Co–Co pairs at 3.18 Å, all at 3.25 Å and all at 7.66 Å", "energy_meV_per_magnetic_atom": 60}, {"order": "spins opposed in all of the Co–Co pairs at 3.18 Å, none at 3.25 Å and none at 7.66 Å", "energy_meV_per_magnetic_atom": 174}]}, "structure": {"cell": {"a": 3.174, "c": 10.942}, "sites": [["Sc", "1a", 0, 0, 0], ["Sc", "2g", 0, 0, 0.2819], ["Mg", "1d", 0.5, 0.5, 0.5], ["Co", "2h", 0.5, 0.5, 0.1486]], "relaxed_in": "r²SCAN", "starting_structure": "a calculated one, made by putting other elements into a structure from the Materials Project or the Crystallography Open Database and relaxing it with the learned potential PET-OMat"}, "ground_state": {"method": "r²SCAN", "program": "dft", "energy_above_hull_meV_per_atom": 0}, "notes_on_the_results": {"notes": ["By their coarse meshes of k-points, the list's energies can be several meV off.", "The opposed moments on Sc are too small to count in the order's name, and over 0.5 μB they would make it ferrimagnetic.", "This is the lowest state found from 15 collinear starts. The list's distances and energies, per Co, are from rougher runs with fewer k-points, on the structure relaxed from parallel spins. With the two compared states relaxed and with the full k-points, the best other state lies 11.7 meV per Co higher. The list leaves out further states, from +78 up."]}}